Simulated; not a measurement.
{"formula": "(O2)AuF6", "space_group": "P-1", "property": "a calculation that gave no result", "of": {"calculation": "magnetocrystalline anisotropy", "settings": {"functional": "r2SCAN", "self-consistent": false}}, "method": {"name": "magnetocrystalline anisotropy, for the crystal as relaxed in r²SCAN+rVV10", "program": "dft"}, "notes": ["The remaining notes are on the crystal's structure and ground state.", "r²SCAN+rVV10 can choose the wrong magnetic order, or give one to a crystal that really has none."], "caution": "The crystal's structure or ground state is in some doubt; see the notes after the results.", "structure": {"cell": {"a": 4.805, "b": 4.874, "c": 5.054, "alpha": 87.35, "beta": 79.67, "gamma": 76.44}, "sites": [["Au", "1a", 0, 0, 0], ["O", "2i", 0.3986, 0.491, 0.4614], ["F", "2i", 0.0601, 0.3057, 0.1867], ["F", "2i", 0.2128, 0.0976, 0.6669], ["F", "2i", 0.3528, 0.7671, 0.0817]], "relaxed_in": "r²SCAN+rVV10", "starting_structure": "a calculated one from the Materials Project"}, "ground_state": {"method": "r²SCAN+rVV10", "program": "dft", "energy_above_hull_meV_per_atom": 5, "magnetic_order": "ferromagnetic", "kind_of_order_is_decided_in_this_method": false}, "notes_on_the_results": {"notes": ["The anisotropy is not settled, since second variation couldn't be solved, and self-consistent runs alone aren't made for an order of so low a symmetry. The finest k-mesh has 160 points, with a smearing of 0.05 eV.", "The remaining notes are on the crystal's structure and ground state.", "Started from a learned potential's guess instead, DFT relaxes the crystal into another form, with space group P-1 and 12.65 Å³ per atom, which is 5 meV per atom lower.", "The crystal lies 5 meV per atom above another structure of this formula, one from the Materials Project in space group P-1 too, with much the same sites.", "The magnetic order is undecided, since the lowest states are too close to rank with confidence.", "The gap depends on the order: in r²SCAN+rVV10 and on the same k-points, another state, with opposed spins and no net moment, has a gap that is 0.06 eV wider.", "In r²SCAN+rVV10, a gap as narrow as this crystal's is often half the real one, or less."]}, "run_times": {"this_calculation": ["r²SCAN single point with force-theorem magnetic anisotropy, stopped by an error (9 atoms, 160 k-points, spin-polarised): 28 s on 16 vCPUs (AMD EPYC).", "r²SCAN single point (9 atoms, 160 k-points, spin-polarised): 17 s on 16 vCPUs (Intel Xeon).", "pymatgen, Ewald sums of magnetic dipoles: 1 s on 4 vCPUs (AMD EPYC).", "Together these used 12 vCPU-minutes."]}}